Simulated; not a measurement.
{"formula": "SrTiO3", "space_group": "Pm-3m", "property": "point defect", "of": {"defect": "F on O's site"}, "method": {"name": "HSE06 supercell at one k-point, with the atoms relaxed from where r²SCAN left them after a search in PBEsol, and corrected for its size, with r²SCAN's changes of energy in a larger supercell of 130 atoms", "program": "VASP 6.6.1, with our DFT code for the band gap and the permittivities, and pydefect 0.10.1 for the correction", "known_error": "Twenty donors' levels were 0.13 eV from measured ones on average, but the eight deeper than 0.1 eV were 0.3 off and the worst 1.2; those tests had no larger supercell and no relaxation in the hybrid."}, "notes": ["A DX centre isn't ruled out, since the search has missed that deep state of charge −1 in other such donors. Only the nearest neighbours are listed, so longer bonds may be left out.", "A shallow level's depth isn't the hybrid's own, since the model takes its mass and permittivity from the study in r²SCAN. In such a compound of Ti, HSE06's gap may be too wide as well as too narrow, and the levels' depths err with it.", "The remaining notes are on the crystal's structure and ground state.", "The gap in r²SCAN is typically 20 to 30% too narrow, by our tests."], "caution": "Some of these results are doubtful; see the notes after them.", "structure": {"cell": {"a": 3.907}, "sites": [["Sr", "1a", 0, 0, 0], ["Ti", "1b", 0.5, 0.5, 0.5], ["O", "3c", 0, 0.5, 0.5]], "relaxed_in": "r²SCAN", "starting_structure": "a measured one from the Crystallography Open Database"}, "values": {"host_band_gap_eV": 3.34, "stable_charges": [1, 0], "further_charges_may_be_stable": true, "transition_levels": [{"charges": "+1/0", "above_valence_band_eV": 3.34, "below_conduction_band_eV": 0.0, "kind": "shallow donor"}]}, "ground_state": {"method": "r²SCAN", "program": "our DFT code", "energy_above_hull_meV_per_atom": 0, "magnetic_order": "none"}, "notes_on_the_results": {"notes": ["The perfect crystal gains by a distortion that a defect or a carrier set off in another calculation, so it is probably unstable at 0 K, and these numbers are for the undistorted form.", "Charges from +1 to −1 were calculated, in a supercell of 60 atoms whose images lie 9.6 Å apart. There, at one mean-value k-point, away from Γ, VASP relaxed six defect structures with PBEsol, and then, with r²SCAN, the best at each charge that the defect held. A relaxation stops, often at its first step in the second functional, once it is predicted to gain under 4 meV more in the first or 8 meV in the second, and that gain is counted. One that runs out of steps may have up to 50 meV left. The size correction (after Kumagai and Oba) uses a static permittivity taken as over 200. In our DFT code's perturbation theory with r²SCAN a polar vibration is imaginary, at 87i cm⁻¹, so the crystal has no static permittivity of its own, and that vibration is taken as real and very soft.", "VASP then relaxed the perfect cell and two of the defect's structures in HSE06, on the same lattice. The perfect cell's atoms hardly moved. The valence-band top is the perfect cell's highest level, moved by r²SCAN's step from its k-point to the true top, and the gap of 3.3 eV is HSE06's by our DFT code.", "With r²SCAN, VASP also relaxed the states that are stable or nearly so in a larger supercell, of 130 atoms whose images lie 12.4 Å apart, and corrected them likewise. That changed their energies by −0.02 eV at +1. HSE06 wasn't run in that cell, and its energies at those charges are given the same changes.", "As the Fermi level rises through the gap, the defect's charge goes from +1 to 0. (+1/0) is shallow: no deeper state of its electron was found, and a hydrogen-like model with a calculated band mass of 0.9 free-electron masses binds it by under 0.01 eV. No negative state was found to be stable in the gap.", "Counting from the valence-band top, the study from r²SCAN's energies, in the same gap, has (+1/0) shallow, under 0.01 eV from the conduction-band bottom by a hydrogen-like model.", "At a charge of +1, it has 2 Ti at 2.11 Å and 4 Sr at 2.77 to 2.80 Å, where O had 2 Ti at 1.95 Å and 4 Sr at 2.76 Å.", "In HSE06 some of the charge is in a band at a charge of 0, so that state is left out.", "The defect's own relaxation in HSE06 gained 0.01 eV at +1.", "These further numbers aren't settled. A state at a charge of 0 isn't counted, since some of the charge is in a band. If it is counted, then by HSE06's own states, at +1 and 0, (+1/0) lies 0.19 eV inside the conduction band. The energy of so spread an electron depends on the cell. At its one k-point, the perfect crystal's lowest empty level lies 0.37 eV above the conduction-band bottom, and the electron gains up to 0.18 eV by exchange with itself."]}, "run_times": {"this_property": ["Our DFT code, r²SCAN single point (5 atoms, 128 k-points): 6 s on 4 vCPUs (Intel Xeon Platinum 8259CL).", "Our DFT code, HSE06 single point (5 atoms, 128 k-points): 5 s on 16 vCPUs (AMD EPYC).", "Our DFT code, r²SCAN single point with band energies (5 atoms, 500 k-points, bands at 4 k-points): 4 s on 4 vCPUs (AMD EPYC).", "Our DFT code, r²SCAN DFPT Γ-point phonons, permittivity and Born charges with their ground state (5 atoms, 256 k-points, 256-point k-mesh for the density and further k-points of its own for the field's response): 16 s on 4 vCPUs (Intel Xeon 6975P-C).", "pydefect, finite-size charge corrections, 8 runs: 2 to 3 s each on 4 vCPUs (AMD EPYC), summing to 18 s.", "Its runs, timed or not, include those on the perfect crystal, and the semilocal search for the defect's structures."]}}